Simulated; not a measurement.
{"series": "Knocking atoms off bare wurtzite ZnO(10-10), along the normal", "what_changes": "the kicked atoms", "about": "These values are gathered from the members' own records, and the series may have further members that aren't given here. A pair of members is compared in the methods that have both. The methods disagree on it if two put it in opposite orders, each by more than any stated margin, and it's otherwise too close to tell if one is within that margin. Signs are counted likewise. A percentage is null where the mean size is within the margin. Agreement between methods doesn't show that they're right.", "quantities": [{"quantity": "the least kick that takes it off, in eV", "methods_and_checks": ["Molecular dynamics in r²SCAN in VASP, on few k-points, with each threshold found to within 3%. Where surfaces are compared, each has one site, chosen for its few bonds to the host, and beside a foreign atom if any is. It needn't be the easiest site. A group's atoms all get the same velocity, and the threshold for a recoil of just one of them could be quite different. A sample was searched again in other functionals. Three thresholds in r²SCAN were checked against electron-beam damage. A threshold's largest part is the energy to free an atom, which was checked by 24 elements' cohesive energies, without zero-point or spin–orbit terms. In r²SCAN those are a mean of 0.36 eV (6%) off, and the differences between elements 0.51 eV (25%), of which 94% have the right sign. The three thresholds meet the marks that were set beforehand, and those differences miss theirs, of 20%. Neither check has a surface of this sort, so it's unchecked."], "members": [{"member": "O from atom 104, with 4 bonds to Zn", "r²SCAN": 7.81}, {"member": "O from atom 120, with 3 bonds to Zn", "r²SCAN": 6.89}, {"member": "Zn from atom 112, with 3 bonds to O", "r²SCAN": 9.59}, {"member": "Zn from atom 96, with 4 bonds to O", "note": "After a weaker kick it comes back while moving fast sideways, and might then bounce off.", "r²SCAN": 14.0}]}, {"quantity": "the frozen removal energy, in eV", "methods_and_checks": ["In VASP, on few k-points. The energy to take the kicked atoms far away with every atom frozen, theirs and the slab's, as single points on the r²SCAN structure. The slab and the free atoms are each neutral, and each the lowest that a few starting spins led to. The other methods start from r²SCAN's electronic states, and only rVV10 has long-range dispersion. Nothing relaxes, so it's more than a desorption energy. It can't be measured."], "members": [{"member": "O from atom 104, with 4 bonds to Zn", "r²SCAN": 6.89, "r²SCAN+rVV10": 6.99, "PBEsol": 7.06, "RPBE": 5.91, "HSE06": 6.58}, {"member": "O from atom 120, with 3 bonds to Zn", "r²SCAN": 6.25, "r²SCAN+rVV10": 6.32, "PBEsol": 6.48, "RPBE": 5.47, "HSE06": 6.0}, {"member": "Zn from atom 112, with 3 bonds to O", "r²SCAN": 6.45, "r²SCAN+rVV10": 6.67, "PBEsol": 6.28, "RPBE": 4.79, "HSE06": 6.75}, {"member": "Zn from atom 96, with 4 bonds to O", "r²SCAN": 7.75, "r²SCAN+rVV10": 7.99, "PBEsol": 7.49, "RPBE": 5.84, "HSE06": 7.73}], "agreement": {"margin": 0.1, "all methods": {"on_each_member's_sign": {"agree": 4, "disagree": 0}, "on_each_pair's_order": {"agree": 3, "disagree": 2, "too_close_to_tell": 1}}, "r²SCAN+rVV10 against r²SCAN": {"on_each_member's_sign": {"agree": 4, "disagree": 0}, "on_each_pair's_order": {"agree": 6, "disagree": 0}, "mean_difference": 0.158, "mean_absolute_difference_as_percent_of_the_mean_size": 2.3, "mean_absolute_difference_in_changes_between_members_as_percent_of_their_mean_size": 12.8}, "PBEsol against r²SCAN": {"on_each_member's_sign": {"agree": 4, "disagree": 0}, "on_each_pair's_order": {"agree": 5, "disagree": 1}, "mean_difference": -0.0075, "mean_absolute_difference_as_percent_of_the_mean_size": 3.0, "mean_absolute_difference_in_changes_between_members_as_percent_of_their_mean_size": 36.6}, "RPBE against r²SCAN": {"on_each_member's_sign": {"agree": 4, "disagree": 0}, "on_each_pair's_order": {"agree": 4, "disagree": 1, "too_close_to_tell": 1}, "mean_difference": -1.33, "mean_absolute_difference_as_percent_of_the_mean_size": 19.5, "mean_absolute_difference_in_changes_between_members_as_percent_of_their_mean_size": 82.4}, "HSE06 against r²SCAN": {"on_each_member's_sign": {"agree": 4, "disagree": 0}, "on_each_pair's_order": {"agree": 5, "disagree": 1}, "mean_difference": -0.07, "mean_absolute_difference_as_percent_of_the_mean_size": 3.2, "mean_absolute_difference_in_changes_between_members_as_percent_of_their_mean_size": 41.7}}}]}